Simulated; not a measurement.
{"formula": "Mo3Ga", "space_group": "Pm-3n", "property": "relaxed structure and ground state", "method": {"name": "r²SCAN0", "program": "dft", "in_general": "The crystal is relaxed with density functional theory in a plane-wave PAW code, using r²SCAN0, a hybrid of r²SCAN with a quarter of exact exchange, with spin. DFT starts from a learned potential's guess (PET-MAD or PET-OMat) where that lies near the starting structure, and from the starting structure too where the guess goes far. A few collinear magnetic orders are tried wherever a moment survives, and the relaxation keeps the starting symmetry unless such an order lowers it. All this is at 0 K, for perfectly ordered crystals, without zero-point energy, spin–orbit coupling, a Hubbard U or long-range dispersion forces. Here r²SCAN relaxes each crystal first and searches its magnetic orders. r²SCAN0 then relaxes it again on a coarser k-mesh, and its energy is corrected to the usual mesh by the change that r²SCAN shows between the two. In HSE06, where we tested it, that leaves an error of about 2 meV per atom in an insulator, and up to 20 in a metal. Where both functionals give a crystal no moments and a gap of over 0.15 eV, and r²SCAN shows that the coarser mesh displaces its structure, that is corrected in the same way."}, "notes": ["r²SCAN0 began from r²SCAN's result, and ran on a coarser k-mesh. Its energy is corrected to the usual mesh by the change that r²SCAN shows between the two, which in a metal leaves it uncertain by 5 to 20 meV per atom."], "values": {"volume_Å3_per_atom": 14.74, "density_g_per_cm3": 10.07, "formation_energy_eV_per_atom": -0.197, "band_gap_eV": 0.0, "magnetic_order": "none"}, "structure": {"cell": {"a": 4.904}, "sites": [["Mo", "6c", 0.25, 0, 0.5], ["Ga", "2a", 0, 0, 0]], "relaxed_in": "r²SCAN0", "starting_structure": "a measured one from the Crystallography Open Database", "before_relaxation": {"space_group": "Pm-3n", "cell": {"a": 4.945}, "sites": [["Mo", "6c", 0.25, 0, 0.5], ["Ga", "2a", 0, 0, 0]]}}, "measured": ["Measured at 300 K: a = 4.945 Å (Routledge et al., Chemistry of Materials, 2021; COD 4003990). The relaxed volume is 2.5% smaller."], "notes_on_the_results": {"notes": ["Relaxed Mo₃Ga: space group Pm-3n, 8 atoms in the primitive cell, 14.74 Å³ per atom, 10.07 g/cm³", "Neighbours: Mo has 10 Mo (2 at 2.45 and 8 at 3.00 Å) and 4 Ga at 2.74 Å. Ga has 12 Mo at 2.74 Å [icosahedron].", "Formation energy: −0.197 eV per atom, from bcc Mo (space group Im-3m) and α-Ga (space group Cmce).", "Magnetism: no moments. No lower state with moments came from a search in r²SCAN, or from a start with high spins in r²SCAN0.", "r²SCAN had relaxed the crystal to 15.06 Å³ per atom.", "Band gap (r²SCAN0): none, so it is a metal."]}, "run_times": {"this_calculation": ["r²SCAN single point, 7 runs (8 atoms): from 4 s (5×5×5 k-mesh, spin-polarised) to 6 s (686 k-points) on 4 vCPUs (AMD EPYC), summing to 33 s.", "r²SCAN relaxation (8 atoms, 500 k-points, 4 steps): 5 s on 4 vCPUs (AMD EPYC).", "r²SCAN0 single point, 3 runs (8 atoms, 5×5×5 k-mesh): from 21 s to 53 s (spin-polarised) on 16 vCPUs (AMD EPYC), summing to 1.9 min.", "r²SCAN0 relaxation (8 atoms, 5×5×5 k-mesh, 5 steps): 53 s on 16 vCPUs (AMD EPYC).", "Together these used 47 vCPU-minutes."]}}